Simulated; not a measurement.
{"formula": "Ti3IrGa2", "space_group": "P4/mmm", "property": "orbital make-up of the electronic states", "method": {"name": "r²SCAN, with Löwdin's projections of the states", "program": "our DFT code", "known_error": "In our tests on 61 crystals, our DFT code and VASP agreed within 0.05 eV on a centre and 1 point on a share nine times in ten, but another choice of orbitals often changes a share by 10 to 60% of itself, and typically moves a centre by 0.1 eV, or by 0.3 for an early metal's d and 0.7 for a metal's p."}, "notes": ["Our DFT code projects the states on free atoms' orbitals, made orthogonal by Löwdin's method, and our own script averages over energy, so counts and shares are approximate.", "A shell's centre is the mean energy of the middle 80% of its filled states, over all its element's atoms, and its marks are the means around their 10% and 90% points. Its count includes its share of the bonds, so a formally empty shell has one too.", "Energies are from the Fermi level, and states are counted down to −12 eV, or −17 for Ti 3d, Ga 4s and Ga 4p. A shell may have gaps between its marks, so its centre is a mean and needn't be a level. Weight in a distant band can pull a mark far out, and the centre too.", "Densities of states are of both spins, and are converged to about 5%, except beside narrow peaks and in dips. Those at the Fermi level are averaged over about 0.1 eV, so beside a steep edge they take in its tail.", "The rest of the states lies in shells that aren't named, such as most elements' outer s, or in no orbital, as between the atoms. Most metals' empty p shells aren't projected on, so their neighbours' counts and shares take in part of that weight.", "These states are calculated without spin–orbit coupling, which would split Ir 5d."], "caution": "The crystal's structure or ground state is in some doubt; see the notes after the results.", "values": {"filled_shells": {"Ti 3d": {"electrons_per_atom": 2.9, "centre_eV": -2.11, "lower_mark_eV": -5.2, "upper_mark_eV": -0.3}, "Ir 5d": {"electrons_per_atom": 8.0, "centre_eV": -3.64, "lower_mark_eV": -5.0, "upper_mark_eV": -1.6}, "Ga 4s": {"electrons_per_atom": 1.2, "centre_eV": -7.29, "lower_mark_eV": -9.3, "upper_mark_eV": -3.7}, "Ga 4p": {"electrons_per_atom": 2.5, "centre_eV": -3.33, "lower_mark_eV": -7.1, "upper_mark_eV": -1.1}}, "states_at_the_fermi_level_per_eV_per_atom": 0.69, "mean_states_per_eV_per_atom_in_ranges_from_the_fermi_level": {"−1.5 to 0 eV": 0.62, "−0.3 to 0 eV": 0.62, "0 to 0.3 eV": 0.9, "0 to 1.5 eV": 1.09}, "shares_at_the_fermi_level_percent": {"Ti 3d": 75, "Ir 5d": 11, "Ga 4p": 8, "Ga 4s": 1, "the rest": 6}, "states_at_the_fermi_level_per_eV_per_atom_of_its_element": {"Ti 3d": 1.03, "Ir 5d": 0.46, "Ga 4s": 0.02, "Ga 4p": 0.16}}, "structure": {"cell": {"a": 3.314, "c": 8.406}, "sites": [["Ti", "1a", 0, 0, 0], ["Ti", "2g", 0, 0, 0.3365], ["Ir", "1d", 0.5, 0.5, 0.5], ["Ga", "2h", 0.5, 0.5, 0.1734]], "relaxed_in": "r²SCAN", "starting_structure": "a calculated one from the Alexandria database"}, "ground_state": {"method": "r²SCAN", "program": "our DFT code", "energy_above_hull_meV_per_atom": 106, "magnetic_order": "ferrimagnetic", "kind_of_order_is_decided_in_this_method": false}, "notes_on_the_results": {"notes": ["Within 1.5 eV of the Fermi level the density of states, per eV and atom and averaged over about 0.1 eV, is highest (1.53) at +1.10 eV. Within 1.5 eV of the Fermi level it is lowest (0.45) at −1.00 eV.", "The remaining notes are on the crystal's structure and ground state.", "DFT often gives a metal weak moments that the real one lacks, so this one's may not be real."]}, "run_times": {"this_property": ["Our DFT code, r²SCAN single point with density of states (6 atoms, 605 k-points, 3,200-point k-mesh for the density of states, spin-polarised): 35 s on 16 vCPUs (Intel Xeon)."]}}